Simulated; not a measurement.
{"formula": "Ac2O2Te", "space_group": "I4/mmm", "property": "relaxed structure and formation energy", "method": {"name": "r²SCAN", "program": "dft", "known_error": "On oxides and halides in our tests, it missed measured formation enthalpies by 0.07 eV per atom and volumes by 1% on average."}, "notes": ["A learned potential took the relaxation's first steps, and DFT finished it. No distortion of lower symmetry was looked for, except any that an order of spins or orbitals brings, so the crystal may be unstable against one.", "The values with spin–orbit coupling rest on a further run, with no atom moved. All the others leave it out.", "The hull is built from a list of measured and predicted phases of these elements, in the same method. Most of those were relaxed by a learned potential and then loosely by DFT, which in a few left the potential's cell as it was.", "The formation energy is relative to fcc Ac, O₂ molecules and trigonal Te.", "Actinium has no stable isotope, so this crystal is radioactive.", "The gap in r²SCAN is typically 20 to 30% too narrow, by our tests.", "With spin–orbit coupling a gap in r²SCAN is usually too narrow, so it needn't be nearer the real one than the gap without."], "values": {"formation_energy_eV_per_atom": -3.284, "energy_above_hull_meV_per_atom": 0, "cohesive_energy_eV_per_atom": 6.28, "band_gap_eV": 2.65, "gap_is_direct": false, "least_direct_gap_eV": 2.77, "density_g_per_cm3": 8.24, "volume_Å3_per_atom": 24.73, "magnetic_order": "none", "formation_energy_with_spin_orbit_eV_per_atom": -3.278, "band_gap_with_spin_orbit_eV": 2.37, "least_direct_gap_with_spin_orbit_eV": 2.43, "dimensions_of_bonding": 3, "is_polar": false, "nearest_neighbours_Å": {"Ac–O": 2.48, "Ac–Te": 3.7}, "neighbours": {"Ac": "4 O at 2.48 Å and 4 Te at 3.70 Å [AcO₄Te₄ square antiprism]", "O": "4 Ac at 2.48 Å", "Te": "8 Ac at 3.70 Å"}, "shortest_distances_of_other_pairs_Å": {"Ac–Ac": 3.93}, "lowest_mixture_of_other_formulas": [{"formula": "Ac2O3", "space_group": "P-3m1", "share_of_atoms": 0.667, "formation_energy_eV_per_atom": -3.6, "structure_is_from": "the Materials Project"}, {"formula": "Ac2Te3", "space_group": "Pnma", "share_of_atoms": 0.333, "formation_energy_eV_per_atom": -1.926, "structure_is_by_analogy": true}], "energy_above_that_mixture_meV_per_atom": -242}, "structure": {"cell": {"a": 4.258, "c": 13.64}, "sites": [["Ac", "4e", 0, 0, 0.3426], ["O", "4d", 0, 0.5, 0.25], ["Te", "2a", 0, 0, 0]], "relaxed_in": "r²SCAN", "before_relaxation": {"source": "a calculated one from the Alexandria database", "space_group": "I4/mmm", "cell": {"a": 4.264, "c": 13.676}, "sites": [["Ac", "4e", 0, 0, 0.3427], ["O", "4d", 0, 0.5, 0.25], ["Te", "2a", 0, 0, 0]]}}, "notes_on_the_results": {"notes": ["Through its 4 O and 4 Te, Ac shares faces with 5 Ac, edges with 8 Ac, and corners with 8 Ac.", "Learned potentials relaxed some other structures of this formula and put them higher, and DFT didn't calculate them. The nearest are in space groups P-3m1 and P6_3/mmc, and are estimated to lie about 115 and 125 meV per atom higher.", "The relaxed crystal is itself among the listed phases, one built by analogy with a form of La₂O₂Te.", "No moments survive from a start with parallel spins.", "The band gap is indirect, from a point near k = (0.21, 0, 0) to the zone-boundary point k = (0, 0, 1). The least direct gap lies at the zone-boundary point k = (0, 0, 1). Here k is in the reciprocal axes of the conventional cell."]}, "run_times": {"relaxation_and_ground_state": ["The learned potential PET-MAD, first guess at the structure, which DFT may not use (5 atoms): 13 s on 4 vCPUs (Intel Xeon).", "r²SCAN single point, 3 runs (5 atoms): from 4 s (75 k-points) to 11 s (72 k-points, spin-polarised) on 4 vCPUs (AMD EPYC), summing to 21 s.", "r²SCAN relaxation (5 atoms, 72 k-points, 6 steps): 17 s on 4 vCPUs (AMD EPYC).", "r²SCAN single point with band energies, 4 runs (5 atoms, 72 k-points): from 4 s (bands at 13 k-points) to 6 s (bands at 55 k-points) on 4 vCPUs (AMD EPYC), summing to 18 s.", "r²SCAN+SOC single point with band energies (5 atoms, 75 k-points, bands at 9 k-points): 20 s on 4 vCPUs (AMD EPYC).", "r²SCAN+SOC single point with band energies (5 atoms, 75 k-points, with a search for the band edges over many further k-points): 29 s on 16 vCPUs (AMD EPYC).", "Together these used 14 vCPU-minutes."]}}